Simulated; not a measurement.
{"formula": "K2CaV2O7", "space_group": "P-1", "property": "Seebeck coefficient against doping and temperature", "of": {"carriers": "holes"}, "method": {"name": "Boltzmann equation at a constant relaxation time, on r²SCAN's bands with spin–orbit coupling", "program": "The DFT code and BoltzTraP2 26.3.1", "known_error": "In our only tests with gaps over 1 eV in r²SCAN, on three oxides and TiCoSb, whose gaps reach 2.2 eV, it fell short of all 14 measured coefficients, typically by a third. Our checks add no k-points between the lines that a note describes, so a value can occasionally be off by several times what they show, above all where many bands cross near an edge, as in a supercell."}, "notes": ["Each mass is that of one parabolic band with as many holes and the same conductivity or Seebeck coefficient.", "While one sign of carrier conducts, the coefficient depends on how the relaxation time changes with energy, and not on its length. The second set of values has scattering in proportion to the density of states, which in doped crystals missed measurements by more, nearly always falling short, and sometimes had the wrong sign.", "Doping only moves the Fermi level in the static crystal's bands, which is crude at 10²¹ per cm³. Phonon drag and polarons are left out, and whether the crystal can be so doped or so heated isn't calculated.", "The remaining notes are on the crystal's structure and ground state.", "In a chromate or an alkali metal's vanadate, the gap in r²SCAN can be too wide, as four were by 15 to 23% in our tests."], "caution": "Some of these results are doubtful; see the notes after them.", "structure": {"cell": {"a": 5.799, "b": 7.148, "c": 10.433, "alpha": 99.64, "beta": 105.84, "gamma": 106.34}, "sites": [["K", "2i", 0.0775, 0.2225, 0.448], ["K", "2i", 0.3701, 0.109, 0.2112], ["Ca", "2i", 0.2792, 0.2718, 0.858], ["V", "2i", 0.1253, 0.7172, 0.8966], ["V", "2i", 0.2985, 0.7003, 0.3602], ["O", "2i", 0.0248, 0.7535, 0.0309], ["O", "2i", 0.0984, 0.8343, 0.3336], ["O", "2i", 0.1356, 0.442, 0.2535], ["O", "2i", 0.2211, 0.9373, 0.8557], ["O", "2i", 0.3724, 0.6859, 0.5232], ["O", "2i", 0.3732, 0.6266, 0.9287], ["O", "2i", 0.4379, 0.1969, 0.679]], "relaxed_in": "r²SCAN", "starting_structure": "a calculated one from the Materials Cloud three-dimensional crystals database, as copied in the data set Massive Atomic Diversity"}, "values": {"net_doping_per_cm3": [1e+18, 1e+19, 1e+20, 1e+21], "seebeck_coefficient_microvolt_per_K": {"300 K": [719, 520, 322, 123], "600 K": [768, 570, 371, 171], "900 K": [800, 601, 403, 203]}, "seebeck_coefficient_with_scattering_by_density_of_states_microvolt_per_K": {"300 K": [710, 512, 313, 110], "600 K": [751, 552, 354, 151], "900 K": [780, 581, 383, 182]}, "seebeck_coefficient_by_axis_microvolt_per_K": {"best conducting": {"300 K": [722, 524, 325, 125], "600 K": [766, 568, 369, 167], "900 K": [792, 594, 395, 194]}, "second": {"300 K": [695, 496, 298, 105], "600 K": [777, 579, 382, 192], "900 K": [832, 634, 436, 244]}, "third": {"300 K": [706, 508, 310, 114], "600 K": [808, 609, 412, 228], "900 K": [894, 696, 498, 309]}}, "conductivity_over_relaxation_time_1e18_per_ohm_m_s": {"300 K": [0.0031, 0.031, 0.31, 2.7], "600 K": [0.0021, 0.021, 0.21, 1.8], "900 K": [0.0014, 0.014, 0.14, 1.3]}, "conductivity_over_relaxation_time_by_axis_1e18_per_ohm_m_s": {"best conducting": {"300 K": [0.0082, 0.082, 0.81, 7.2], "600 K": [0.0055, 0.055, 0.54, 4.8], "900 K": [0.0037, 0.037, 0.37, 3.3]}, "second": {"300 K": [0.0011, 0.011, 0.11, 0.78], "600 K": [0.00067, 0.0067, 0.066, 0.58], "900 K": [0.00051, 0.0051, 0.051, 0.47]}, "third": {"300 K": [0.00017, 0.0017, 0.017, 0.13], "600 K": [0.00012, 0.0012, 0.012, 0.11], "900 K": [0.00011, 0.0011, 0.011, 0.11]}}, "fermi_level_below_the_valence_band_top_eV": {"300 K": [-0.17, -0.11, -0.05, 0.03], "600 K": [-0.38, -0.26, -0.14, -0.01], "900 K": [-0.62, -0.44, -0.26, -0.07]}, "conductivity_mass_in_electron_masses": {"300 K": [9.0, 9.0, 9.1, 10], "600 K": [13, 13, 14, 15], "900 K": [19, 19, 20, 22]}, "seebeck_mass_in_electron_masses": {"300 K": [5.7, 5.7, 5.6, 4.6], "600 K": [4.2, 4.2, 4.1, 3.7], "900 K": [3.6, 3.6, 3.5, 3.3]}, "highest_power_factor_over_relaxation_time_1e10_W_per_m_K2_s": {"300 K": 4.9, "600 K": 5.5, "900 K": 5.3}, "doping_at_that_power_factor_per_cm3": {"300 K": 5e+20, "600 K": 8e+20, "900 K": 1e+21}, "seebeck_coefficient_at_that_power_factor_microvolt_per_K": {"300 K": 185, "600 K": 195, "900 K": 203}, "gap_of_these_bands_eV": 3.8}, "ground_state": {"method": "r²SCAN", "program": "dft", "energy_above_hull_meV_per_atom": 0, "magnetic_order": "none"}, "notes_on_the_results": {"notes": ["The holes are so heavy that they may hop rather than move in bands, which the calculation assumes.", "The bands have a gap of 3.80 eV, against a gap of 3.80 eV without spin–orbit coupling.", "Within 0.3 eV of their top, the valence bands have maxima at the zone-boundary point k = (0, 0.5, −0.5) (one valley), at Γ (one valley, 0.08 eV lower) and at a point near k = (0.26, 0.03, −0.25) (2 valleys, 0.21 eV lower). Here k is in the reciprocal axes of the conventional cell. Valleys with a barrier of under 15 meV between them count as one. Where two bands cross, the interpolation can make the crossing look like a valley.", "The sums count the calculated bands' states within 1.2 eV of the band edges, with BoltzTraP2's limit on the Fermi function's argument (fd._FD_XMAX) set to 60. For the second set, our script finds the mean squared velocity at each energy in bins of 0.005 meV, on up to eight randomly shifted k-meshes.", "BoltzTraP2 interpolated the bands from 242 k-points that symmetry leaves distinct, and misses further points near the edges by about 1 meV. The crystal's lattice planes lie up to 9.7 Å apart, so each k-point near a band edge was put on a line of 12 across the zone, at right angles to those planes. As a check, the sums were repeated with lines of half as many, and with a Fourier series that is smoother from one line to the next, each time with other random shifts. That changes the given tables of Seebeck coefficients and conductivities by 3% or less, with a coefficient's size taken as at least 86 μV/K and at most 500.", "The values without an axis are for grains of all orientations side by side. In so low a symmetry the axes are the conductivity's principal ones, which are found anew at each doping and temperature. It can conduct under 5% as well along the third as it does at best, so the coefficient there is of little use.", "The highest power factor is sought among the dopings of 10¹⁷ to 10²¹ per cm³ that give the coefficient the carriers' own sign, and leave the Fermi level within 0.5 eV of the gap. At 900 K it is still rising at one of those limits."]}, "run_times": {"this_property": ["r²SCAN+SOC single point with band energies, 2 runs (24 atoms, 24 k-points): 28 s (bands at 40 k-points) and 74 s (bands at 61 k-points) on 16 vCPUs.", "r²SCAN+SOC single point with band energies (24 atoms, 24 k-points, bands at 187 k-points): 4.2 min on 16 vCPUs (Intel Xeon).", "BoltzTraP2, band interpolation and Boltzmann transport, 3 runs (24 atoms, 23 bands): from 15 s to 28 s (both of those: 242 irreducible k-points) on 4 vCPUs (AMD EPYC), summing to 63 s.", "BoltzTraP2, band interpolation and search for valleys (24 atoms, 23 bands, 61 irreducible k-points): 3 s on 4 vCPUs (AMD EPYC).", "Together these used 98 vCPU-minutes."]}}